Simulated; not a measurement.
{"formula": "La3NiPd3", "space_group": "Imm2", "property": "relaxed structure and formation energy", "method": {"name": "r²SCAN", "program": "dft", "known_error": "On alloys and other crystals with few anions or none in our tests, it missed measured formation enthalpies by 0.05 eV per atom and volumes by 1.5% on average. Its competing phases and elements may have used any of our builds. Put on one zero, their energies agreed within 0.13 meV per atom in nine of ten, but about one magnetic run in fifty ended in another state."}, "notes": ["A learned potential took the relaxation's first steps, and DFT finished it. No distortion of lower symmetry was looked for, except any that an order of spins or orbitals brings, so the crystal may be unstable against one.", "The hull is built from a list of measured and predicted phases of these elements, in the same method. Most of those were relaxed by a learned potential and then loosely by DFT, which in a few left the potential's cell as it was.", "In our tests the cohesive energies of 22 transition metals missed by 0.4 eV per atom on average, and a compound carries its elements' errors in proportion.", "The states at the Fermi level are averaged over about 0.1 eV.", "A label such as La1 counts that element's sites, in the structure's order.", "The formation energy is relative to double hcp La, ferromagnetic fcc Ni and fcc Pd (ferromagnetic in r²SCAN, unlike the real metal; the moments lower that metal by about 10 meV per Pd atom).", "Our list of phases has no other structure of this formula, so none was compared."], "structure": {"cell": {"a": 4.014, "b": 4.406, "c": 18.683}, "sites": [["La", "2a", 0, 0, 0], ["La", "2a", 0, 0, 0.3592], ["La", "2b", 0, 0.5, 0.1756], ["Ni", "2b", 0, 0.5, 0.6061], ["Pd", "2a", 0, 0, 0.5317], ["Pd", "2a", 0, 0, 0.8323], ["Pd", "2b", 0, 0.5, 0.7385]], "relaxed_in": "r²SCAN", "before_relaxation": {"source": "a calculated one from the Alexandria database", "space_group": "Imm2", "cell": {"a": 4.013, "b": 4.472, "c": 18.667}, "sites": [["La", "2a", 0, 0, 0], ["La", "2a", 0, 0, 0.3607], ["La", "2b", 0, 0.5, 0.1763], ["Ni", "2b", 0, 0.5, 0.6068], ["Pd", "2a", 0, 0, 0.5315], ["Pd", "2a", 0, 0, 0.8336], ["Pd", "2b", 0, 0.5, 0.7404]]}}, "values": {"formation_energy_eV_per_atom": -0.697, "energy_above_hull_meV_per_atom": 47, "cohesive_energy_eV_per_atom": 4.8, "band_gap_eV": 0.0, "states_at_fermi_level_per_eV_per_atom": 0.69, "unenhanced_sommerfeld_coefficient_mJ_per_K2_per_mol_of_atoms": 1.62, "density_g_per_cm3": 7.99, "volume_Å3_per_atom": 23.6, "magnetic_order": "none", "dimensions_of_bonding": 3, "is_polar": true, "nearest_neighbours_Å": {"Ni–Pd": 2.47, "La–Ni": 2.82, "Pd–Pd": 2.82, "La–Pd": 3.02}, "neighbours": {"La1": "2 Ni at 2.82 Å, 5 Pd (4 at 3.04 and 1 at 3.13 Å) and 8 La (2 at 3.95, 4 at 3.98 and 2 at 4.01 Å)", "La2": "7 Pd (6 at 3.02 and 1 at 3.22 Å) and 8 La (4 at 3.98, 2 at 4.01 and 2 at 4.08 Å)", "La3": "8 Pd (4 at 3.20, 2 at 3.35 and 2 at 3.55 Å), 4 Ni at 3.25 Å and 6 La (2 at 3.95, 2 at 4.01 and 2 at 4.08 Å)", "Ni": "3 Pd (1 at 2.47 and 2 at 2.60 Å) and 6 La (2 at 2.82 and 4 at 3.25 Å)", "Pd1": "2 Ni at 2.60 Å (116° apart) and 7 La (4 at 3.04, 1 at 3.22 and 2 at 3.35 Å)", "Pd2": "2 Pd at 2.82 Å and 7 La (4 at 3.02, 1 at 3.13 and 2 at 3.55 Å)", "Pd3": "1 Ni at 2.47 Å, 2 Pd at 2.82 Å and 6 La (2 at 3.02 and 4 at 3.20 Å)"}, "lowest_mixture_of_other_formulas": [{"formula": "LaPd", "space_group": "Cmcm", "share_of_atoms": 0.714, "formation_energy_eV_per_atom": -0.844, "structure_is_from": "the Materials Project"}, {"formula": "LaNi5", "space_group": "P6/mmm", "share_of_atoms": 0.171, "formation_energy_eV_per_atom": -0.235, "structure_is_from": "the Materials Project"}, {"formula": "La3Pd5", "space_group": "Fdd2", "share_of_atoms": 0.114, "formation_energy_eV_per_atom": -0.879, "structure_is_by_analogy": true}], "energy_above_that_mixture_meV_per_atom": 47}, "notes_on_the_results": {"notes": ["The relaxed crystal is itself among the listed phases, one from Alexandria.", "No lower state came from starting with parallel or opposed spins."]}, "run_times": {"relaxation_and_ground_state": ["The learned potential PET-OMat, first guess at the structure, which DFT may not use (7 atoms): 8 s on 4 vCPUs (AMD EPYC).", "r²SCAN single point, 8 runs: from 18 s (7 atoms, 64 k-points, spin-polarised) to 98 s (14 atoms, 96 k-points, spin-polarised, light settings) on 4 vCPUs, summing to 5.2 min.", "r²SCAN single point, 3 runs (14 atoms, 100 k-points, spin-polarised, light settings): 21 to 31 s each on 16 vCPUs (AMD EPYC), summing to 74 s.", "r²SCAN relaxation, 2 runs (7 atoms): 14 s (243 k-points, 6 steps) and 17 s (560 k-points, 5 steps) on 16 vCPUs (AMD EPYC).", "r²SCAN single point with band energies (7 atoms, 320 k-points, bands at 239 k-points): 16 s on 16 vCPUs (AMD EPYC).", "Together these used 54 vCPU-minutes."]}}